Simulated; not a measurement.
{"formula": "Tl2USnS4", "space_group": "P2/m", "property": "magnetic ordering temperature, exchange couplings and magnons", "method": {"name": "r²SCAN+rVV10 fit to collinear orders' energies, with a classical Monte Carlo", "program": "The DFT code and UppASD 6.0.2", "known_error": "Our tests had too few crystals with such spins to give its error."}, "notes": ["The couplings are from the energies of collinear orders, with the relaxed crystal held. 16 runs were made, in cells of up to 32 atoms. The k-meshes have 24 to 48 points.", "The Curie–Weiss temperature is much rougher than an ordering temperature, and can have the wrong sign where couplings compete.", "With the same couplings, quantum spins S would have mean-field and Curie–Weiss temperatures (S + 1)/S times as large as these classical ones.", "The remaining notes are on the crystal's structure and ground state.", "A partly filled 5f shell has several states in r²SCAN, and a calculation can end in one that is up to 0.1 eV per atom above the lowest, with another gap and another ranking of the magnetic orders.", "The ground state's moments on uranium are the spins alone, without the orbital moments that spin–orbit coupling brings. The real moments on uranium, and their order, may be quite different, or they may vanish.", "r²SCAN puts the filled 5f levels of uranium too high and the empty ones too low, so the real gap may be much wider than r²SCAN's. The ground state leaves out spin–orbit coupling, which may narrow or close its gap.", "r²SCAN+rVV10 can choose the wrong magnetic order, or give one to a crystal that really has none."], "caution": "Some of these results are doubtful; see the notes after them.", "values": {"neel_temperature_K": null}, "structure": {"cell": {"a": 7.173, "b": 4.105, "c": 7.625, "beta": 107.54}, "sites": [["Tl", "1a", 0, 0, 0], ["Tl", "1e", 0.5, 0.5, 0], ["U", "1f", 0, 0.5, 0.5], ["Sn", "1g", 0.5, 0, 0.5], ["S", "2m", 0.2215, 0, 0.7009], ["S", "2n", 0.2445, 0.5, 0.2973]], "relaxed_in": "r²SCAN+rVV10", "starting_structure": "a calculated one from the Alexandria database"}, "ground_state": {"method": "r²SCAN+rVV10", "program": "dft", "energy_above_hull_meV_per_atom": 26, "magnetic_order": "antiferromagnetic"}, "notes_on_the_results": {"notes": ["Because of the f moments of U, none of the figures below is given as a value.", "They are fitted to E = −Σ J e·e over pairs of unit vectors, so a positive J favours parallel spins. There are 5 couplings, out to 8.3 Å, which take in those of longer bonds. Of the couplings, 2 are too small to tell from none, and taken as none. The fit misses the energies by 0.17 meV per spin, where those energies span 13 meV per spin. So large a misfit could hide weak couplings that matter, so the results are rough. The spins are U 2.0 μB, by the orders' net moments. Spin–orbit coupling is left out, and the functional describes the f moments of U badly, so what follows may be far from the truth.", "The chief couplings in meV, each with the first atom's number of such neighbours and how their spins lie: U–U +6.24 (2 at 4.11 Å, parallel), −0.33 (2 at 7.17 Å, opposed), −0.12 (4 at 8.26 Å, opposed).", "All of one atom's couplings add up to: U +13.6 meV. In such a sum each counts as positive where it favours this order. In the model, parallel spins lie 1.1 meV per spin above this order, with the structure held.", "In the model this order is stable against every small turn, so no spiral, canting or other order lies lower.", "In a classical Monte Carlo (UppASD) it orders at 13 K, against 53 K in mean field. In one direction its order has next to no stiffness, since its layers or chains are hardly coupled or since couplings cancel, and a lone layer or chain of such spins never quite orders. So the Monte Carlo's figure is only an estimate: the temperature at which the order spreads across the finite sample that was simulated, or across one of its layers. Whether and where the real crystal orders would depend on its anisotropy and on quantum fluctuations, which are left out. The Curie–Weiss temperature is +44 K for these classical spins.", "Magnons, by UppASD's linear spin-wave theory without anisotropy: their band is 26 meV wide, and long waves travel at 2.4 km/s in the fastest direction. The long waves' speed in the slowest direction couldn't be settled."]}, "run_times": {"this_property": ["r²SCAN+rVV10 single point, 16 runs (spin-polarised): from 12 s (16 atoms, 48 k-points) to 51 s (32 atoms, 24 k-points) on 16 vCPUs (Intel Xeon), summing to 6.5 min.", "UppASD, classical Heisenberg Monte Carlo temperature scan with the model's ground state and spin waves (2 spins and 8 couplings per cell, supercells of some thousands of spins): 14 s on 16 vCPUs (Intel Xeon).", "Together these used 1.8 vCPU-hours."]}}